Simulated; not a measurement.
{"formula": "VNiPt3", "space_group": "C2/c", "property": "plasma frequency and Fermi velocity", "method": {"name": "r²SCAN", "program": "The DFT code and BoltzTraP2 26.3.1", "known_error": "In our tests on 28 metals, its plasma frequencies missed the measured ones by 13% in the median and were mostly too high, most of all in the magnets Fe and FeSn, at 1.7 and 2.6 times the measured."}, "notes": ["BoltzTraP2 interpolated the bands from 8695 irreducible k-points. The sums over the Fermi surface are at 300 K, without spin–orbit coupling, averaged over magnetic domains. The plasma frequency is Drude's, unscreened. All electrons are taken to have one mean free path λ, which isn't calculated. Correlations that make electrons heavier are left out.", "These are the figures of the magnetic order that is given, and can change much with that order.", "The remaining notes are on the crystal's structure and ground state.", "r²SCAN can give a metal moments that are too large, or that the real one lacks, and can choose the wrong order."], "structure": {"cell": {"a": 4.624, "b": 13.81, "c": 4.601, "beta": 108.03}, "sites": [["V", "4e", 0, 0.1494, 0.25], ["Ni", "4e", 0, 0.3487, 0.25], ["Pt", "4e", 0, 0.5559, 0.25], ["Pt", "4e", 0, 0.749, 0.25], ["Pt", "4e", 0, 0.9437, 0.25]], "relaxed_in": "r²SCAN", "starting_structure": "a calculated one from the Alexandria database"}, "values": {"plasma_frequency_eV": 2.56, "rms_fermi_velocity_1e5_m_per_s": 1.83, "resistivity_times_mean_free_path_1e-16_ohm_m2": 15.8, "lowest_plasma_frequency_eV": 1.92, "highest_plasma_frequency_eV": 3.33, "resistivity_times_mean_free_path_along_best_axis_1e-16_ohm_m2": 10.6, "resistivity_times_mean_free_path_along_worst_axis_1e-16_ohm_m2": 22.9}, "ground_state": {"method": "r²SCAN", "program": "dft", "energy_above_hull_meV_per_atom": 47, "magnetic_order": "antiferromagnetic"}, "notes_on_the_results": {"notes": ["The plasma frequency is 3.33 eV at 2° from [101], 2.22 at 2° from [10−1] and 1.92 along b, with a root mean square of 2.56. On their own k-mesh, these sums have 1.05 states per eV and atom at the Fermi level.", "The resistivity times λ is 10.6 × 10⁻¹⁶ Ω m² at 3° from [101], 19.0 at 3° from [10−1] and 22.9 along b, with a harmonic mean of 15.8."]}, "run_times": {"this_property": ["r²SCAN single point with band energies, 54 runs (20 atoms, 378 k-points, spin-polarised): from 1.9 min (bands at 151 k-points) to 5.0 min (bands at 300 k-points) on 16 vCPUs, summing to 2.2 h.", "BoltzTraP2, band interpolation and Boltzmann transport, 4 runs (20 atoms, 30 bands): from 5 s (151 irreducible k-points) to 44 s (2,882 irreducible k-points) on 4 vCPUs (AMD EPYC), summing to 66 s.", "BoltzTraP2, band interpolation and Boltzmann transport (20 atoms, 30 bands, 8,695 irreducible k-points): 3.9 min on 32 vCPUs (AMD EPYC).", "Together these used 38 vCPU-hours."]}}